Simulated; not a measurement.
{"formula": "La6AlTe5", "space_group": "C2/m", "property": "plasma frequency and Fermi velocity", "method": {"name": "r²SCAN+rVV10", "program": "The DFT code and BoltzTraP2 26.3.1", "known_error": "In our tests on 28 metals, its plasma frequencies missed the measured ones by 13% in the median and were mostly too high, most of all in the magnets Fe and FeSn, at 1.7 and 2.6 times the measured."}, "notes": ["BoltzTraP2 interpolated the bands from 1233 irreducible k-points. The sums over the Fermi surface are at 300 K, without spin–orbit coupling. The plasma frequency is Drude's, unscreened. All electrons are taken to have one mean free path λ, which isn't calculated. Correlations that make electrons heavier are left out."], "structure": {"cell": {"a": 7.927, "b": 13.722, "c": 7.922, "beta": 109.47}, "sites": [["La", "4i", 0.2388, 0, 0.7561], ["La", "8j", 0.2405, 0.1605, 0.2413], ["Al", "2a", 0, 0, 0], ["Te", "2d", 0, 0.5, 0.5], ["Te", "4g", 0, 0.3342, 0], ["Te", "4h", 0, 0.1716, 0.5]], "relaxed_in": "r²SCAN+rVV10", "starting_structure": "a calculated one from the Alexandria database"}, "values": {"plasma_frequency_eV": 3.23, "rms_fermi_velocity_1e5_m_per_s": 5.23, "resistivity_times_mean_free_path_1e-16_ohm_m2": 25.3, "lowest_plasma_frequency_eV": 3.15, "highest_plasma_frequency_eV": 3.32, "resistivity_times_mean_free_path_along_best_axis_1e-16_ohm_m2": 24.1, "resistivity_times_mean_free_path_along_worst_axis_1e-16_ohm_m2": 27.3}, "ground_state": {"method": "r²SCAN+rVV10", "program": "dft", "energy_above_hull_meV_per_atom": 6, "magnetic_order": "none"}, "notes_on_the_results": {"notes": ["The plasma frequency is 3.32 eV at 13° from the normal to the ab plane, 3.21 along b and 3.15 at 13° from a, with a root mean square of 3.23. On their own k-mesh, these sums have 0.49 states per eV and atom at the Fermi level.", "The resistivity times λ is 24.1 × 10⁻¹⁶ Ω m² at 15° from the normal to the ab plane, 24.8 along b and 27.3 at 15° from a, with a harmonic mean of 25.3."]}, "run_times": {"this_property": ["r²SCAN+rVV10 single point with band energies, 7 runs (12 atoms, 5×5×5 k-mesh): from 16 s (bands at 64 k-points) to 93 s (bands at 1,233 k-points) on 16 vCPUs (AMD EPYC), summing to 4.9 min.", "BoltzTraP2, band interpolation and Boltzmann transport, 4 runs (12 atoms, 5 bands): from 2 s (64 irreducible k-points) to 6 s (1,233 irreducible k-points) on 4 vCPUs (Intel Xeon), summing to 15 s.", "Together these used 79 vCPU-minutes."]}}